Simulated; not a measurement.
{"formula": "SrBeF4", "space_group": "P2_1/c", "property": "surface energy and band edges", "of": {"face": "(0 0 1)", "termination": "F, with F at 0.49 Å, Sr at 0.94 Å and BeF at 1.04 Å beneath it as cut"}, "method": {"name": "r²SCAN on a slab, with HSE06 for the band edges that are marked so", "program": "dft", "known_error": "In our tests on ten faces, ionisation energies were on average 0.4 eV off in HSE06 and 0.8 in r²SCAN, and up to 1.1 and 1.7 too low (MgO), and seven faces' affinities 0.3 and 0.4 eV off on average, and up to 0.9 and 1.2; the surface energy is untested."}, "notes": ["The band edges are the crystal's own, and leave out the face's states in the gap.", "The cut breaks 13.8 Sr–F (2.45 to 2.65 Å) bonds per nm², for the two new faces together.", "The slab is bare and stoichiometric. A learned potential (PET-OMat) chose its cut and starting positions, from which r²SCAN relaxed it, with its middle held. A reconstruction may have been missed.", "The remaining notes are on the crystal's structure and ground state.", "The gap of a halide in r²SCAN is typically 25 to 35% too narrow, by our tests."], "caution": "Some of these results are doubtful; see the notes after them.", "structure": {"cell": {"a": 5.315, "b": 8.209, "c": 8.572, "beta": 127.76}, "sites": [["Sr", "4e", 0.0357, 0.1907, 0.3334], ["Be", "4e", 0.4318, 0.5475, 0.6835], ["F", "4e", 0.2064, 0.0889, 0.6794], ["F", "4e", 0.2395, 0.6811, 0.528], ["F", "4e", 0.3036, 0.5464, 0.8047], ["F", "4e", 0.4105, 0.1221, 0.1009]], "relaxed_in": "r²SCAN", "starting_structure": "a calculated one from the Materials Project", "slab": {"atoms": 72, "thickness_A": 20.3, "surface_cell": {"a": 5.31, "b": 8.21, "gamma": 90.0}}}, "values": {"surface_energy_J_per_m2": 0.48, "ionisation_energy_eV": 9.29, "electron_affinity_eV": 0.67, "ionisation_energy_hse06_eV": 10.4, "electron_affinity_hse06_eV": 0.41, "gap_at_face_eV": 7.96, "filled_surface_states_above_valence_top_eV": 0.32, "empty_surface_states_below_conduction_bottom_eV": 0.34, "tensile_surface_stress_averaged_over_directions_N_per_m": 0.9, "outer_atoms_move_out_from_slab_middle_A": {"F": -0.06}}, "ground_state": {"method": "r²SCAN", "program": "dft", "energy_above_hull_meV_per_atom": 7, "magnetic_order": "none"}, "notes_on_the_results": {"notes": ["The lowest of the face's empty states lies only 1.01 eV under the vacuum level, and so may reach well outside the face.", "The gap is wider than any in our tests, so the band edges may be off by more than in those.", "The remaining notes are on the crystal's structure and ground state.", "The crystal lies 7 meV per atom above another structure of this formula, one built by analogy with a form of SrBeH₄, in space group P2_1/c too but with its atoms arranged differently."]}, "run_times": {"this_property": ["The learned potential PET-OMat, first guess at the structure, which DFT may not use (24 atoms): 8 s on 4 vCPUs (Intel Xeon).", "The learned potential PET-OMat, screening and relaxations of candidate slabs, 3 runs (at most 128 atoms): from 66 s (1 face) to 8.4 min (13 faces) on 16 vCPUs, summing to 14 min.", "r²SCAN relaxation in a fixed cell, 6 runs (cell with vacuum): from 21 s (48 atoms, 8 k-points, 6 steps) to 1.9 min (72 atoms, 6 k-points, 7 steps) on 16 vCPUs, summing to 5.6 min.", "r²SCAN single point, 8 runs (cell with vacuum): from 15 s (48 atoms, 6 k-points) to 34 s (120 atoms, 9 k-points) on 16 vCPUs, summing to 3.2 min.", "r²SCAN single point, 4 runs: from 15 s (24 atoms, 36 k-points) to 57 s (48 atoms, 6 k-points, cell with vacuum) on 4 vCPUs (Intel Xeon), summing to 1.9 min.", "r²SCAN single point with band energies, 3 runs (cell with vacuum): from 59 s to 2.8 min (both of those: 72 atoms, 12 k-points, bands at 29 k-points) on 16 vCPUs, summing to 5.3 min.", "r²SCAN single point with band energies, 2 runs (24 atoms, 24 k-points, bands at 1 k-point): 17 s each on 4 vCPUs (Intel Xeon).", "HSE06 single point, 4 runs: from 14 s (24 atoms, 24 k-points) to 2.0 min (48 atoms, 6 k-points, cell with vacuum) on 16 vCPUs, summing to 4.3 min.", "Together these used 8.8 vCPU-hours.", "These runs were for 3 cuts of its faces together."]}}